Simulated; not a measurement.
{"formula": "Mn3Al", "space_group": "I4/mmm", "property": "relaxed structure and formation energy", "method": {"name": "r²SCAN", "program": "dft", "known_error": "On magnetic metals in our tests, it missed measured formation enthalpies by 0.08 eV per atom and volumes by 2% on average. Its competing phases and elements may have used one too. Put on one zero, their energies agreed within 0.13 meV per atom in nine of ten, but about one magnetic run in fifty ended in another state."}, "notes": ["A learned potential took the relaxation's first steps, and DFT finished it. No distortion of lower symmetry was looked for, except any that an order of spins or orbitals brings, so the crystal may be unstable against one.", "The hull is built from a list of measured and predicted phases of these elements, in the same method. Most of those were relaxed by a learned potential and then loosely by DFT, which in a few left the potential's cell as it was.", "In our tests the cohesive energies of 22 transition metals missed by 0.4 eV per atom on average, and a compound carries its elements' errors in proportion.", "The states at the Fermi level are averaged over about 0.1 eV.", "A label such as Mn1 counts that element's sites, in the structure's order.", "The formation energy is relative to antiferromagnetic δ-Mn (lower in r²SCAN than its usual form) and fcc Al.", "r²SCAN can give a metal moments that are too large, or that the real one lacks, and can choose the wrong order.", "r²SCAN's large moments on Mn made several metals' volumes over 5% too large in our tests."], "caution": "Some of these results are doubtful; see the notes after them.", "values": {"formation_energy_eV_per_atom": -0.186, "energy_above_hull_meV_per_atom": 0, "cohesive_energy_eV_per_atom": 3.51, "band_gap_eV": 0.0, "states_at_fermi_level_per_eV_per_atom": 0.54, "unenhanced_sommerfeld_coefficient_mJ_per_K2_per_mol_of_atoms": 1.28, "density_g_per_cm3": 5.94, "volume_Å3_per_atom": 13.4, "magnetic_order": "ferrimagnetic", "kind_of_order_is_decided_in_this_method": true, "net_moment_μB_per_formula_unit": 2.02, "dimensions_of_bonding": 3, "is_polar": false, "nearest_neighbours_Å": {"Mn–Al": 2.64, "Mn–Mn": 2.64}, "neighbours": {"Mn1": "8 Mn at 2.64 Å and 4 Al at 2.72 Å [cuboctahedron]", "Mn2": "8 Mn (4 at 2.64 and 4 at 2.72 Å) and 4 Al at 2.64 Å [cuboctahedron]", "Al": "12 Mn (8 at 2.64 and 4 at 2.72 Å) [cuboctahedron]"}, "shortest_distances_of_other_pairs_Å": {"Al–Al": 3.84}, "lowest_mixture_of_other_formulas": [{"formula": "MnAl", "space_group": "P4/mmm", "share_of_atoms": 0.5, "formation_energy_eV_per_atom": -0.324, "structure_is_from": "the Materials Project"}, {"formula": "Mn", "share_of_atoms": 0.5}], "energy_above_that_mixture_meV_per_atom": -24}, "structure": {"cell": {"a": 3.84, "c": 7.268}, "sites": [["Mn", "2a", 0, 0, 0], ["Mn", "4d", 0, 0.5, 0.25], ["Al", "2b", 0, 0, 0.5]], "relaxed_in": "r²SCAN", "before_relaxation": {"source": "a calculated one from the Alexandria database", "space_group": "Immm", "cell": {"a": 2.847, "b": 4.065, "c": 8.021}, "sites": [["Mn", "2a", 0, 0, 0], ["Mn", "4j", 0.5, 0, 0.2412], ["Al", "2c", 0.5, 0.5, 0]]}}, "notes_on_the_results": {"notes": ["The crystal's relaxation moved far from the starting structure.", "The crystal's relaxation began in space group Immm with 4 atoms in the primitive cell, and ended within 0.03 Å of the higher symmetry of space group I4/mmm.", "Another structure of this formula, one built by analogy with a form of Ni₃Al, in space group P6_3/mmc, lies 18 meV per atom above the crystal.", "The relaxed crystal is itself among the listed phases, one from our own calculations."]}, "run_times": {"relaxation_and_ground_state": ["The learned potential PET-OMat, first guess at the structure, which DFT may not use (4 atoms): 7 s on 4 vCPUs (Intel Xeon).", "r²SCAN single point, 2 runs (4 atoms, spin-polarised): 29 s (192 k-points) and 89 s (1,024 k-points, light settings) on 4 vCPUs (AMD EPYC 9R45).", "r²SCAN relaxation, 5 runs (spin-polarised): from 9 s (4 atoms, 720 k-points, 5 steps) to 24 s (4 atoms, 3,888 k-points, 5 steps) on 16 vCPUs (AMD EPYC), summing to 74 s.", "r²SCAN relaxation (8 atoms, 392 k-points, spin-polarised, 8 steps): 52 s on 4 vCPUs (Intel Xeon).", "r²SCAN single point, 11 runs (spin-polarised): from 6 s (4 atoms, 784 k-points, light settings) to 24 s (8 atoms, 810 k-points) on 4 vCPUs, summing to 2.1 min.", "r²SCAN single point, 5 runs (8 atoms, spin-polarised, light settings): from 4 s to 8 s (both of those: 432 k-points) on 16 vCPUs (AMD EPYC), summing to 31 s.", "r²SCAN single point with band energies (4 atoms, 3,888 k-points, bands at 336 k-points, spin-polarised): 21 s on 4 vCPUs (Intel Xeon 6975P-C).", "Together these used 50 vCPU-minutes."]}}